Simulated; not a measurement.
{"formula": "TlMnP3O9", "space_group": "Pnma", "property": "infrared spectrum", "method": {"name": "r²SCAN+U (U = 1.7 eV on Mn), from the harmonic vibrations at Γ and the Born charges, with those charges from Berry phases, and with the electronic permittivity in HSE06", "program": "dft", "known_error": "In our tests of r²SCAN on 200 measured infrared and Raman lines of 41 crystals, half of the frequencies were within 1.6% and nine in ten within 7%, soft ones worst, but no intensity was compared with a measurement; none of those tests was on a magnet."}, "notes": ["In our tests HSE06's electronic permittivity was 5% below the measured one in MnO, and 7 to 25% below PBEsol+U's in four oxides.", "By symmetry, the optical modes are 24Ag + 18B1g + 24B2g + 18B3g, seen in Raman spectra alone; 23B1u + 17B2u + 23B3u, seen in infrared spectra alone; and 18Au, seen in neither.", "Only a few kinds of bond are examined in naming a mode's motion, so it may also stretch others.", "The lines are at their harmonic, transverse frequencies, and a negative one is imaginary. Stability away from Γ wasn't calculated. Intensities are areas, averaged over directions and for a mole of the formula as it's written. A relative one has the largest as 100, and is null where symmetry forbids the line. Brackets give the direction of the field that is absorbed. Only the main shares of the kinetic energy are given.", "The values leave out spin–orbit coupling.", "The remaining notes are on the crystal's structure and ground state.", "In our tests on oxides of divalent Mn or Ni, the gap in r²SCAN with a U was mostly too narrow, by up to 1.8 eV.", "With spin–orbit coupling a gap in r²SCAN+U is usually too narrow, so it needn't be nearer the real one than the gap without.", "r²SCAN+U can choose the wrong magnetic order, or give one to a crystal that really has none."], "caution": "Some of these results are doubtful; see the notes after them.", "structure": {"cell": {"a": 9.478, "b": 7.361, "c": 12.226}, "sites": [["Tl", "4c", 0.0896, 0.25, 0.0777], ["Mn", "4c", 0.4861, 0.25, 0.7176], ["P", "4c", 0.205, 0.25, 0.5447], ["P", "8d", 0.2466, 0.0472, 0.3493], ["O", "4c", 0.1031, 0.25, 0.6353], ["O", "4c", 0.2896, 0.25, 0.3117], ["O", "4c", 0.3607, 0.25, 0.5657], ["O", "8d", 0.118, 0.051, 0.8698], ["O", "8d", 0.143, 0.5265, 0.2703], ["O", "8d", 0.169, 0.0819, 0.4643]], "relaxed_in": "r²SCAN+U (U = 1.7 eV on Mn)", "starting_structure": "a calculated one from the Materials Project"}, "values": {"infrared_active_lines": 63, "strongest_line_cm-1": 979, "its_intensity_km_per_mol": 1513, "total_intensity_km_per_mol": 9124, "highest_polar_longitudinal_frequency_cm-1": 1349, "lines": [{"frequency_cm-1": -8, "symmetry": "B3g", "relative_intensity": null, "raman_active": true, "kinetic_energy": "O 44%, Tl 40%, P 16%"}, {"frequency_cm-1": 20, "symmetry": "Au", "relative_intensity": null, "raman_active": false, "kinetic_energy": "Tl 99%"}, {"frequency_cm-1": 25, "symmetry": "B2u (∥ b)", "relative_intensity": 2, "raman_active": false, "kinetic_energy": "Tl 57%, O 24%"}, {"frequency_cm-1": 31, "symmetry": "B1g", "relative_intensity": null, "raman_active": true, "kinetic_energy": "Tl 93%"}, {"frequency_cm-1": 38, "symmetry": "Ag", "relative_intensity": null, "raman_active": true, "kinetic_energy": "Tl 96%"}, {"frequency_cm-1": 40, "symmetry": "B2g", "relative_intensity": null, "raman_active": true, "kinetic_energy": "Tl 99%"}, {"frequency_cm-1": 42, "symmetry": "B3g", "relative_intensity": null, "raman_active": true, "kinetic_energy": "Tl 59%, O 30%"}, {"frequency_cm-1": 48, "symmetry": "B1u (∥ c)", "relative_intensity": 0, "raman_active": false, "kinetic_energy": "Tl 93%"}, {"frequency_cm-1": 49, "symmetry": "Ag", "relative_intensity": null, "raman_active": true, "kinetic_energy": "Tl 99%"}, {"frequency_cm-1": 49, "symmetry": "B3u (∥ a)", "relative_intensity": 0, "raman_active": false, "kinetic_energy": "Tl 98%"}, {"frequency_cm-1": 50, "symmetry": "B2g", "relative_intensity": null, "raman_active": true, "kinetic_energy": "Tl 98%"}, {"frequency_cm-1": 53, "symmetry": "B1g", "relative_intensity": null, "raman_active": true, "kinetic_energy": "O 77%, P 18%", "motion": "turns P₃O₉ groups"}, {"frequency_cm-1": 56, "symmetry": "B1u (∥ c)", "relative_intensity": 2, "raman_active": false, "kinetic_energy": "Tl 60%, O 22%"}, {"frequency_cm-1": 60, "symmetry": "B1g", "relative_intensity": null, "raman_active": true, "kinetic_energy": "O 54%, P 28%, Mn 17%"}, {"frequency_cm-1": 66, "symmetry": "B3u (∥ a)", "relative_intensity": 0, "raman_active": false, "kinetic_energy": "Tl 59%, O 18%"}, {"frequency_cm-1": 72, "symmetry": "B2u (∥ b)", "relative_intensity": 0, "raman_active": false, "kinetic_energy": "O 79%, P 21%", "motion": "turns P₃O₉ groups"}, {"frequency_cm-1": 77, "symmetry": "Ag", "relative_intensity": null, "raman_active": true, "kinetic_energy": "O 65%, P 23%"}, {"frequency_cm-1": 82, "symmetry": "Au", "relative_intensity": null, "raman_active": false, "kinetic_energy": "O 66%, P 31%", "motion": "shifts P₃O₉ groups"}, {"frequency_cm-1": 82, "symmetry": "B2u (∥ b)", "relative_intensity": 0, "raman_active": false, "kinetic_energy": "O 72%, P 26%", "motion": "turns P₃O₉ groups"}, {"frequency_cm-1": 85, "symmetry": "B3g", "relative_intensity": null, "raman_active": true, "kinetic_energy": "O 71%, P 28%", "motion": "shifts P₃O₉ groups"}, {"frequency_cm-1": 86, "symmetry": "B2g", "relative_intensity": null, "raman_active": true, "kinetic_energy": "O 73%, P 25%", "motion": "turns P₃O₉ groups"}, {"frequency_cm-1": 91, "symmetry": "B3g", "relative_intensity": null, "raman_active": true, "kinetic_energy": "O 69%, P 22%", "motion": "turns P₃O₉ groups"}, {"frequency_cm-1": 97, "symmetry": "Ag", "relative_intensity": null, "raman_active": true, "kinetic_energy": "O 52%, P 29%, Mn 17%", "motion": "shifts P₃O₉ groups"}, {"frequency_cm-1": 99, "symmetry": "B1g", "relative_intensity": null, "raman_active": true, "kinetic_energy": "O 64%, P 34%", "motion": "turns P₃O₉ groups"}, {"frequency_cm-1": 103, "symmetry": "B2g", "relative_intensity": null, "raman_active": true, "kinetic_energy": "O 53%, P 25%, Mn 21%"}, {"frequency_cm-1": 104, "symmetry": "Au", "relative_intensity": null, "raman_active": false, "kinetic_energy": "O 74%, P 26%", "motion": "turns P₃O₉ groups"}, {"frequency_cm-1": 104, "symmetry": "Ag", "relative_intensity": null, "raman_active": true, "kinetic_energy": "O 53%, P 30%, Mn 16%", "motion": "shifts P₃O₉ groups"}, {"frequency_cm-1": 109, "symmetry": "B3u (∥ a)", "relative_intensity": 0, "raman_active": false, "kinetic_energy": "O 72%, P 27%"}, {"frequency_cm-1": 111, "symmetry": "Au", "relative_intensity": null, "raman_active": false, "kinetic_energy": "O 69%, P 28%", "motion": "turns P₃O₉ groups"}, {"frequency_cm-1": 115, "symmetry": "B1u (∥ c)", "relative_intensity": 0, "raman_active": false, "kinetic_energy": "O 64%, P 32%", "motion": "shifts P₃O₉ groups"}, {"frequency_cm-1": 123, "symmetry": "B3g", "relative_intensity": null, "raman_active": true, "kinetic_energy": "O 82%", "motion": "bends P₃O₉ groups"}, {"frequency_cm-1": 124, "symmetry": "B1u (∥ c)", "relative_intensity": 0, "raman_active": false, "kinetic_energy": "O 78%, P 16%", "motion": "turns P₃O₉ groups"}, {"frequency_cm-1": 129, "symmetry": "B3u (∥ a)", "relative_intensity": 1, "raman_active": false, "kinetic_energy": "O 88%", "motion": "bends P₃O₉ groups"}, {"frequency_cm-1": 130, "symmetry": "Ag", "relative_intensity": null, "raman_active": true, "kinetic_energy": "O 85%", "motion": "bends P₃O₉ groups"}, {"frequency_cm-1": 133, "symmetry": "B2u (∥ b)", "relative_intensity": 0, "raman_active": false, "kinetic_energy": "O 97%", "motion": "bends P₃O₉ groups"}, {"frequency_cm-1": 139, "symmetry": "B2g", "relative_intensity": null, "raman_active": true, "kinetic_energy": "O 75%, P 22%", "motion": "shifts P₃O₉ groups"}, {"frequency_cm-1": 140, "symmetry": "Au", "relative_intensity": null, "raman_active": false, "kinetic_energy": "O 92%", "motion": "bends P₃O₉ groups"}, {"frequency_cm-1": 150, "symmetry": "B1u (∥ c)", "relative_intensity": 0, "raman_active": false, "kinetic_energy": "O 77%, Mn 20%", "motion": "bends P₃O₉ groups"}, {"frequency_cm-1": 151, "symmetry": "B1g", "relative_intensity": null, "raman_active": true, "kinetic_energy": "O 92%", "motion": "bends P₃O₉ groups"}, {"frequency_cm-1": 152, "symmetry": "B3u (∥ a)", "relative_intensity": 0, "raman_active": false, "kinetic_energy": "O 45%, Mn 29%, P 26%"}, {"frequency_cm-1": 162, "symmetry": "B2g", "relative_intensity": null, "raman_active": true, "kinetic_energy": "O 79%", "motion": "bends P₃O₉ groups"}, {"frequency_cm-1": 168, "symmetry": "B1u (∥ c)", "relative_intensity": 0, "raman_active": false, "kinetic_energy": "O 89%", "motion": "bends P₃O₉ groups"}, {"frequency_cm-1": 168, "symmetry": "Au", "relative_intensity": null, "raman_active": false, "kinetic_energy": "Mn 80%, O 16%"}, {"frequency_cm-1": 174, "symmetry": "Ag", "relative_intensity": null, "raman_active": true, "kinetic_energy": "Mn 52%, O 45%"}, {"frequency_cm-1": 177, "symmetry": "B3g", "relative_intensity": null, "raman_active": true, "kinetic_energy": "Mn 73%, O 24%"}, {"frequency_cm-1": 178, "symmetry": "B3u (∥ a)", "relative_intensity": 9, "raman_active": false, "kinetic_energy": "O 70%, Mn 27%", "motion": "bends P₃O₉ groups"}, {"frequency_cm-1": 180, "symmetry": "B2g", "relative_intensity": null, "raman_active": true, "kinetic_energy": "O 44%, Mn 42%"}, {"frequency_cm-1": 182, "symmetry": "B3u (∥ a)", "relative_intensity": 0, "raman_active": false, "kinetic_energy": "Mn 62%, O 32%"}, {"frequency_cm-1": 194, "symmetry": "Ag", "relative_intensity": null, "raman_active": true, "kinetic_energy": "O 55%, Mn 40%"}, {"frequency_cm-1": 200, "symmetry": "B1g", "relative_intensity": null, "raman_active": true, "kinetic_energy": "Mn 68%, O 26%"}, {"frequency_cm-1": 201, "symmetry": "B2u (∥ b)", "relative_intensity": 14, "raman_active": false, "kinetic_energy": "Mn 73%, O 20%"}, {"frequency_cm-1": 203, "symmetry": "B1u (∥ c)", "relative_intensity": 13, "raman_active": false, "kinetic_energy": "Mn 71%, O 22%"}, {"frequency_cm-1": 204, "symmetry": "B2g", "relative_intensity": null, "raman_active": true, "kinetic_energy": "Mn 67%, O 25%"}, {"frequency_cm-1": 214, "symmetry": "B3u (∥ a)", "relative_intensity": 7, "raman_active": false, "kinetic_energy": "O 51%, Mn 42%"}, {"frequency_cm-1": 223, "symmetry": "Ag", "relative_intensity": null, "raman_active": true, "kinetic_energy": "O 50%, Mn 43%"}, {"frequency_cm-1": 228, "symmetry": "B2g", "relative_intensity": null, "raman_active": true, "kinetic_energy": "O 60%, Mn 37%", "motion": "bends P₃O₉ groups"}, {"frequency_cm-1": 230, "symmetry": "B1u (∥ c)", "relative_intensity": 1, "raman_active": false, "kinetic_energy": "Mn 70%, O 28%"}, {"frequency_cm-1": 244, "symmetry": "B1g", "relative_intensity": null, "raman_active": true, "kinetic_energy": "O 96%", "motion": "bends P₃O₉ groups"}, {"frequency_cm-1": 250, "symmetry": "Au", "relative_intensity": null, "raman_active": false, "kinetic_energy": "O 96%", "motion": "bends P₃O₉ groups"}, {"frequency_cm-1": 253, "symmetry": "B3g", "relative_intensity": null, "raman_active": true, "kinetic_energy": "O 95%", "motion": "bends P₃O₉ groups"}, {"frequency_cm-1": 262, "symmetry": "B2u (∥ b)", "relative_intensity": 1, "raman_active": false, "kinetic_energy": "O 98%", "motion": "bends P₃O₉ groups"}, {"frequency_cm-1": 272, "symmetry": "Au", "relative_intensity": null, "raman_active": false, "kinetic_energy": "O 92%", "motion": "bends P₃O₉ groups"}, {"frequency_cm-1": 282, "symmetry": "B2u (∥ b)", "relative_intensity": 0, "raman_active": false, "kinetic_energy": "O 92%", "motion": "bends P₃O₉ groups"}, {"frequency_cm-1": 289, "symmetry": "B1g", "relative_intensity": null, "raman_active": true, "kinetic_energy": "O 94%", "motion": "bends P₃O₉ groups"}, {"frequency_cm-1": 299, "symmetry": "B3g", "relative_intensity": null, "raman_active": true, "kinetic_energy": "O 89%", "motion": "bends P₃O₉ groups"}, {"frequency_cm-1": 317, "symmetry": "Au", "relative_intensity": null, "raman_active": false, "kinetic_energy": "O 87%", "motion": "bends P₃O₉ groups"}, {"frequency_cm-1": 317, "symmetry": "Ag", "relative_intensity": null, "raman_active": true, "kinetic_energy": "O 84%, P 15%", "motion": "bends P₃O₉ groups"}, {"frequency_cm-1": 319, "symmetry": "B3g", "relative_intensity": null, "raman_active": true, "kinetic_energy": "O 89%", "motion": "bends P₃O₉ groups"}, {"frequency_cm-1": 326, "symmetry": "B1g", "relative_intensity": null, "raman_active": true, "kinetic_energy": "O 83%", "motion": "bends P₃O₉ groups"}, {"frequency_cm-1": 327, "symmetry": "B2g", "relative_intensity": null, "raman_active": true, "kinetic_energy": "O 85%", "motion": "bends P₃O₉ groups"}, {"frequency_cm-1": 328, "symmetry": "B3u (∥ a)", "relative_intensity": 0, "raman_active": false, "kinetic_energy": "O 84%, P 16%", "motion": "bends P₃O₉ groups"}, {"frequency_cm-1": 330, "symmetry": "B2u (∥ b)", "relative_intensity": 9, "raman_active": false, "kinetic_energy": "O 82%", "motion": "bends P₃O₉ groups"}, {"frequency_cm-1": 330, "symmetry": "B1u (∥ c)", "relative_intensity": 7, "raman_active": false, "kinetic_energy": "O 76%, P 16%", "motion": "bends P₃O₉ groups"}, {"frequency_cm-1": 339, "symmetry": "B3u (∥ a)", "relative_intensity": 0, "raman_active": false, "kinetic_energy": "O 90%", "motion": "bends P₃O₉ groups"}, {"frequency_cm-1": 341, "symmetry": "B2g", "relative_intensity": null, "raman_active": true, "kinetic_energy": "O 80%, P 18%", "motion": "bends P₃O₉ groups"}, {"frequency_cm-1": 343, "symmetry": "Ag", "relative_intensity": null, "raman_active": true, "kinetic_energy": "O 92%", "motion": "bends P₃O₉ groups"}, {"frequency_cm-1": 346, "symmetry": "B1u (∥ c)", "relative_intensity": 2, "raman_active": false, "kinetic_energy": "O 96%", "motion": "bends P₃O₉ groups"}, {"frequency_cm-1": 347, "symmetry": "Ag", "relative_intensity": null, "raman_active": true, "kinetic_energy": "O 87%", "motion": "bends P₃O₉ groups"}, {"frequency_cm-1": 353, "symmetry": "B3u (∥ a)", "relative_intensity": 0, "raman_active": false, "kinetic_energy": "O 85%", "motion": "bends P₃O₉ groups"}, {"frequency_cm-1": 354, "symmetry": "B1u (∥ c)", "relative_intensity": 0, "raman_active": false, "kinetic_energy": "O 86%", "motion": "bends P₃O₉ groups"}, {"frequency_cm-1": 354, "symmetry": "B2g", "relative_intensity": null, "raman_active": true, "kinetic_energy": "O 90%", "motion": "bends P₃O₉ groups"}, {"frequency_cm-1": 391, "symmetry": "B2g", "relative_intensity": null, "raman_active": true, "kinetic_energy": "O 85%", "motion": "bends P₃O₉ groups"}, {"frequency_cm-1": 392, "symmetry": "B3u (∥ a)", "relative_intensity": 0, "raman_active": false, "kinetic_energy": "O 90%", "motion": "bends P₃O₉ groups"}, {"frequency_cm-1": 399, "symmetry": "B1g", "relative_intensity": null, "raman_active": true, "kinetic_energy": "O 73%, P 27%", "motion": "bends P₃O₉ groups"}, {"frequency_cm-1": 399, "symmetry": "B2u (∥ b)", "relative_intensity": 3, "raman_active": false, "kinetic_energy": "O 73%, P 26%", "motion": "bends P₃O₉ groups"}, {"frequency_cm-1": 400, "symmetry": "B1u (∥ c)", "relative_intensity": 0, "raman_active": false, "kinetic_energy": "O 88%", "motion": "bends P₃O₉ groups"}, {"frequency_cm-1": 403, "symmetry": "Au", "relative_intensity": null, "raman_active": false, "kinetic_energy": "O 72%, P 25%", "motion": "bends P₃O₉ groups"}, {"frequency_cm-1": 408, "symmetry": "Ag", "relative_intensity": null, "raman_active": true, "kinetic_energy": "O 87%", "motion": "bends P₃O₉ groups"}, {"frequency_cm-1": 410, "symmetry": "B3g", "relative_intensity": null, "raman_active": true, "kinetic_energy": "O 72%, P 25%", "motion": "bends P₃O₉ groups"}, {"frequency_cm-1": 444, "symmetry": "B3g", "relative_intensity": null, "raman_active": true, "kinetic_energy": "P 56%, O 44%", "motion": "bends P₃O₉ groups"}, {"frequency_cm-1": 444, "symmetry": "B2u (∥ b)", "relative_intensity": 0, "raman_active": false, "kinetic_energy": "P 57%, O 43%", "motion": "bends P₃O₉ groups"}, {"frequency_cm-1": 451, "symmetry": "B1g", "relative_intensity": null, "raman_active": true, "kinetic_energy": "P 56%, O 44%", "motion": "bends P₃O₉ groups"}, {"frequency_cm-1": 453, "symmetry": "Au", "relative_intensity": null, "raman_active": false, "kinetic_energy": "P 55%, O 45%", "motion": "bends P₃O₉ groups"}, {"frequency_cm-1": 461, "symmetry": "B2g", "relative_intensity": null, "raman_active": true, "kinetic_energy": "O 77%, P 22%", "motion": "bends P₃O₉ groups"}, {"frequency_cm-1": 469, "symmetry": "Ag", "relative_intensity": null, "raman_active": true, "kinetic_energy": "O 74%, P 23%", "motion": "bends P₃O₉ groups"}, {"frequency_cm-1": 471, "symmetry": "B3u (∥ a)", "relative_intensity": 0, "raman_active": false, "kinetic_energy": "O 72%, P 24%", "motion": "bends P₃O₉ groups"}, {"frequency_cm-1": 473, "symmetry": "B1u (∥ c)", "relative_intensity": 0, "raman_active": false, "kinetic_energy": "O 75%, P 25%", "motion": "bends P₃O₉ groups"}, {"frequency_cm-1": 475, "symmetry": "B3g", "relative_intensity": null, "raman_active": true, "kinetic_energy": "O 65%, P 35%", "motion": "bends P₃O₉ groups"}, {"frequency_cm-1": 476, "symmetry": "B2u (∥ b)", "relative_intensity": 23, "raman_active": false, "kinetic_energy": "O 64%, P 35%", "motion": "bends P₃O₉ groups"}, {"frequency_cm-1": 480, "symmetry": "Au", "relative_intensity": null, "raman_active": false, "kinetic_energy": "O 66%, P 34%", "motion": "bends P₃O₉ groups"}, {"frequency_cm-1": 481, "symmetry": "B1g", "relative_intensity": null, "raman_active": true, "kinetic_energy": "O 66%, P 34%", "motion": "bends P₃O₉ groups"}, {"frequency_cm-1": 486, "symmetry": "Ag", "relative_intensity": null, "raman_active": true, "kinetic_energy": "O 66%, P 33%", "motion": "bends P₃O₉ groups"}, {"frequency_cm-1": 490, "symmetry": "B1u (∥ c)", "relative_intensity": 22, "raman_active": false, "kinetic_energy": "O 65%, P 34%", "motion": "bends P₃O₉ groups"}, {"frequency_cm-1": 514, "symmetry": "B2g", "relative_intensity": null, "raman_active": true, "kinetic_energy": "O 69%, P 29%", "motion": "bends P₃O₉ groups"}, {"frequency_cm-1": 522, "symmetry": "B3u (∥ a)", "relative_intensity": 0, "raman_active": false, "kinetic_energy": "O 75%, P 25%", "motion": "bends P₃O₉ groups"}, {"frequency_cm-1": 528, "symmetry": "B1g", "relative_intensity": null, "raman_active": true, "kinetic_energy": "O 77%, P 22%", "motion": "bends P₃O₉ groups"}, {"frequency_cm-1": 531, "symmetry": "B2u (∥ b)", "relative_intensity": 0, "raman_active": false, "kinetic_energy": "O 78%, P 21%", "motion": "bends P₃O₉ groups"}, {"frequency_cm-1": 534, "symmetry": "Au", "relative_intensity": null, "raman_active": false, "kinetic_energy": "O 76%, P 23%", "motion": "bends P₃O₉ groups"}, {"frequency_cm-1": 535, "symmetry": "B3g", "relative_intensity": null, "raman_active": true, "kinetic_energy": "O 76%, P 22%", "motion": "bends P₃O₉ groups"}, {"frequency_cm-1": 556, "symmetry": "B1u (∥ c)", "relative_intensity": 4, "raman_active": false, "kinetic_energy": "O 82%, P 18%", "motion": "bends P₃O₉ groups"}, {"frequency_cm-1": 561, "symmetry": "B3u (∥ a)", "relative_intensity": 3, "raman_active": false, "kinetic_energy": "O 82%, P 17%", "motion": "bends P₃O₉ groups"}, {"frequency_cm-1": 562, "symmetry": "Ag", "relative_intensity": null, "raman_active": true, "kinetic_energy": "O 82%, P 16%", "motion": "bends P₃O₉ groups"}, {"frequency_cm-1": 570, "symmetry": "B2g", "relative_intensity": null, "raman_active": true, "kinetic_energy": "O 85%", "motion": "bends P₃O₉ groups"}, {"frequency_cm-1": 628, "symmetry": "B3u (∥ a)", "relative_intensity": 0, "raman_active": false, "kinetic_energy": "O 60%, P 40%", "motion": "bends P₃O₉ groups"}, {"frequency_cm-1": 630, "symmetry": "B2g", "relative_intensity": null, "raman_active": true, "kinetic_energy": "O 61%, P 39%", "motion": "bends P₃O₉ groups"}, {"frequency_cm-1": 633, "symmetry": "B1u (∥ c)", "relative_intensity": 0, "raman_active": false, "kinetic_energy": "O 69%, P 31%", "motion": "bends P₃O₉ groups"}, {"frequency_cm-1": 634, "symmetry": "Ag", "relative_intensity": null, "raman_active": true, "kinetic_energy": "O 68%, P 32%", "motion": "bends P₃O₉ groups"}, {"frequency_cm-1": 656, "symmetry": "B3u (∥ a)", "relative_intensity": 0, "raman_active": false, "kinetic_energy": "O 72%, P 28%", "motion": "stretches P–O symmetrically"}, {"frequency_cm-1": 657, "symmetry": "B1u (∥ c)", "relative_intensity": 3, "raman_active": false, "kinetic_energy": "O 63%, P 36%", "motion": "stretches P–O symmetrically"}, {"frequency_cm-1": 657, "symmetry": "B2g", "relative_intensity": null, "raman_active": true, "kinetic_energy": "O 69%, P 30%", "motion": "stretches P–O symmetrically"}, {"frequency_cm-1": 659, "symmetry": "Ag", "relative_intensity": null, "raman_active": true, "kinetic_energy": "O 62%, P 37%", "motion": "stretches P–O symmetrically"}, {"frequency_cm-1": 763, "symmetry": "B1u (∥ c)", "relative_intensity": 12, "raman_active": false, "kinetic_energy": "P 54%, O 46%", "motion": "stretches P–O"}, {"frequency_cm-1": 765, "symmetry": "Au", "relative_intensity": null, "raman_active": false, "kinetic_energy": "P 55%, O 45%", "motion": "stretches P–O"}, {"frequency_cm-1": 767, "symmetry": "B2u (∥ b)", "relative_intensity": 28, "raman_active": false, "kinetic_energy": "P 55%, O 45%", "motion": "stretches P–O"}, {"frequency_cm-1": 768, "symmetry": "B3u (∥ a)", "relative_intensity": 7, "raman_active": false, "kinetic_energy": "P 53%, O 47%", "motion": "stretches P–O"}, {"frequency_cm-1": 770, "symmetry": "Ag", "relative_intensity": null, "raman_active": true, "kinetic_energy": "P 51%, O 49%", "motion": "stretches P–O"}, {"frequency_cm-1": 778, "symmetry": "B2g", "relative_intensity": null, "raman_active": true, "kinetic_energy": "P 51%, O 49%", "motion": "stretches P–O"}, {"frequency_cm-1": 778, "symmetry": "B1g", "relative_intensity": null, "raman_active": true, "kinetic_energy": "P 54%, O 46%", "motion": "stretches P–O"}, {"frequency_cm-1": 780, "symmetry": "B3g", "relative_intensity": null, "raman_active": true, "kinetic_energy": "P 54%, O 46%", "motion": "stretches P–O"}, {"frequency_cm-1": 856, "symmetry": "B3g", "relative_intensity": null, "raman_active": true, "kinetic_energy": "O 89%", "motion": "stretches P–O antisymmetrically"}, {"frequency_cm-1": 856, "symmetry": "B2u (∥ b)", "relative_intensity": 1, "raman_active": false, "kinetic_energy": "O 89%", "motion": "stretches P–O antisymmetrically"}, {"frequency_cm-1": 856, "symmetry": "B1g", "relative_intensity": null, "raman_active": true, "kinetic_energy": "O 88%", "motion": "stretches P–O antisymmetrically"}, {"frequency_cm-1": 856, "symmetry": "Au", "relative_intensity": null, "raman_active": false, "kinetic_energy": "O 89%", "motion": "stretches P–O antisymmetrically"}, {"frequency_cm-1": 960, "symmetry": "Ag", "relative_intensity": null, "raman_active": true, "kinetic_energy": "O 79%, P 21%", "motion": "stretches P–O"}, {"frequency_cm-1": 966, "symmetry": "B1u (∥ c)", "relative_intensity": 74, "raman_active": false, "kinetic_energy": "O 81%, P 19%", "motion": "stretches P–O"}, {"frequency_cm-1": 970, "symmetry": "B3g", "relative_intensity": null, "raman_active": true, "kinetic_energy": "O 79%, P 21%", "motion": "stretches P–O"}, {"frequency_cm-1": 970, "symmetry": "Au", "relative_intensity": null, "raman_active": false, "kinetic_energy": "O 79%, P 21%", "motion": "stretches P–O"}, {"frequency_cm-1": 979, "symmetry": "B2g", "relative_intensity": null, "raman_active": true, "kinetic_energy": "O 78%, P 22%", "motion": "stretches P–O"}, {"frequency_cm-1": 979, "symmetry": "B2u (∥ b)", "relative_intensity": 100, "raman_active": false, "kinetic_energy": "O 80%, P 20%", "motion": "stretches P–O"}, {"frequency_cm-1": 980, "symmetry": "B1g", "relative_intensity": null, "raman_active": true, "kinetic_energy": "O 79%, P 21%", "motion": "stretches P–O"}, {"frequency_cm-1": 1008, "symmetry": "B3u (∥ a)", "relative_intensity": 2, "raman_active": false, "kinetic_energy": "O 84%, P 16%", "motion": "stretches P–O"}, {"frequency_cm-1": 1083, "symmetry": "Ag", "relative_intensity": null, "raman_active": true, "kinetic_energy": "O 79%, P 21%", "motion": "stretches P–O symmetrically"}, {"frequency_cm-1": 1086, "symmetry": "B2g", "relative_intensity": null, "raman_active": true, "kinetic_energy": "O 78%, P 22%", "motion": "stretches P–O symmetrically"}, {"frequency_cm-1": 1087, "symmetry": "Au", "relative_intensity": null, "raman_active": false, "kinetic_energy": "O 81%, P 19%", "motion": "stretches P–O symmetrically"}, {"frequency_cm-1": 1090, "symmetry": "B3g", "relative_intensity": null, "raman_active": true, "kinetic_energy": "O 80%, P 20%", "motion": "stretches P–O symmetrically"}, {"frequency_cm-1": 1092, "symmetry": "B1u (∥ c)", "relative_intensity": 18, "raman_active": false, "kinetic_energy": "O 79%, P 21%", "motion": "stretches P–O symmetrically"}, {"frequency_cm-1": 1094, "symmetry": "B2u (∥ b)", "relative_intensity": 25, "raman_active": false, "kinetic_energy": "O 79%, P 20%", "motion": "stretches P–O symmetrically"}, {"frequency_cm-1": 1094, "symmetry": "B1g", "relative_intensity": null, "raman_active": true, "kinetic_energy": "O 80%, P 20%", "motion": "stretches P–O symmetrically"}, {"frequency_cm-1": 1115, "symmetry": "B3u (∥ a)", "relative_intensity": 7, "raman_active": false, "kinetic_energy": "O 72%, P 28%", "motion": "stretches P–O"}, {"frequency_cm-1": 1150, "symmetry": "B1u (∥ c)", "relative_intensity": 0, "raman_active": false, "kinetic_energy": "O 68%, P 32%", "motion": "stretches P–O"}, {"frequency_cm-1": 1155, "symmetry": "B3u (∥ a)", "relative_intensity": 25, "raman_active": false, "kinetic_energy": "O 68%, P 32%", "motion": "stretches P–O"}, {"frequency_cm-1": 1168, "symmetry": "B2g", "relative_intensity": null, "raman_active": true, "kinetic_energy": "O 68%, P 32%", "motion": "stretches P–O symmetrically"}, {"frequency_cm-1": 1172, "symmetry": "Ag", "relative_intensity": null, "raman_active": true, "kinetic_energy": "O 68%, P 32%", "motion": "stretches P–O symmetrically"}, {"frequency_cm-1": 1238, "symmetry": "B2u (∥ b)", "relative_intensity": 0, "raman_active": false, "kinetic_energy": "O 56%, P 44%", "motion": "stretches P–O antisymmetrically"}, {"frequency_cm-1": 1239, "symmetry": "B1g", "relative_intensity": null, "raman_active": true, "kinetic_energy": "O 56%, P 44%", "motion": "stretches P–O antisymmetrically"}, {"frequency_cm-1": 1250, "symmetry": "B3g", "relative_intensity": null, "raman_active": true, "kinetic_energy": "O 56%, P 44%", "motion": "stretches P–O antisymmetrically"}, {"frequency_cm-1": 1250, "symmetry": "Ag", "relative_intensity": null, "raman_active": true, "kinetic_energy": "O 56%, P 44%", "motion": "stretches P–O antisymmetrically"}, {"frequency_cm-1": 1252, "symmetry": "Au", "relative_intensity": null, "raman_active": false, "kinetic_energy": "O 56%, P 44%", "motion": "stretches P–O antisymmetrically"}, {"frequency_cm-1": 1260, "symmetry": "B3u (∥ a)", "relative_intensity": 93, "raman_active": false, "kinetic_energy": "O 56%, P 44%", "motion": "stretches P–O antisymmetrically"}, {"frequency_cm-1": 1265, "symmetry": "B2g", "relative_intensity": null, "raman_active": true, "kinetic_energy": "O 57%, P 43%", "motion": "stretches P–O antisymmetrically"}, {"frequency_cm-1": 1271, "symmetry": "B1u (∥ c)", "relative_intensity": 8, "raman_active": false, "kinetic_energy": "O 56%, P 44%", "motion": "stretches P–O antisymmetrically"}, {"frequency_cm-1": 1299, "symmetry": "Ag", "relative_intensity": null, "raman_active": true, "kinetic_energy": "O 57%, P 43%", "motion": "stretches P–O antisymmetrically"}, {"frequency_cm-1": 1303, "symmetry": "B3u (∥ a)", "relative_intensity": 26, "raman_active": false, "kinetic_energy": "O 57%, P 43%", "motion": "stretches P–O antisymmetrically"}, {"frequency_cm-1": 1317, "symmetry": "B1u (∥ c)", "relative_intensity": 44, "raman_active": false, "kinetic_energy": "O 58%, P 42%", "motion": "stretches P–O antisymmetrically"}, {"frequency_cm-1": 1356, "symmetry": "B2g", "relative_intensity": null, "raman_active": true, "kinetic_energy": "O 56%, P 44%", "motion": "stretches P–O antisymmetrically"}]}, "ground_state": {"method": "r²SCAN+U", "program": "dft", "energy_above_hull_meV_per_atom": 0, "magnetic_order": "antiferromagnetic", "kind_of_order_is_decided_in_this_method": false}, "notes_on_the_results": {"notes": ["The second strongest line, at 1260 cm⁻¹, is 93% as strong as the strongest, so a small error could make them change places.", "The Born charges, as means over directions and each element's atoms, are 1.67 for Tl, 2.66 for Mn, 3.43 for P and −1.63 for O. A line's dipole needn't follow from the mean Born charges, since their principal values run from 2.54 to 4.07 for P and from −3.19 to −0.87 for O.", "The polar mode at 25 cm⁻¹ is so soft that a small error in the forces would move it far.", "The lowest vibration at Γ, at 8i cm⁻¹, is too near zero to tell whether the crystal would distort.", "The remaining notes are on the crystal's structure and ground state.", "The magnetic order is undecided, since the lowest states are too close to rank with confidence.", "The ground state's band edges weren't searched for again with spin–orbit coupling, so its gap with that may be too wide."]}, "run_times": {"this_property": ["r²SCAN+U finite-difference Γ-point phonons with their ground state (56 atoms, 12 k-points, spin-polarised): 45 min on 16 vCPUs (Intel Xeon).", "r²SCAN+U single point with Berry-phase polarisation, 49 runs (56 atoms, 18 k-points, spin-polarised): 17 s to 1.8 min each on 16 vCPUs, summing to 46 min.", "HSE06 single point (56 atoms, 4 k-points, spin-polarised): 97 s on 16 vCPUs (Intel Xeon).", "HSE06 DFPT permittivity and Born charges with their ground state (56 atoms, 4 k-points, further k-points of its own for the field's response, spin-polarised): 18 min on 32 vCPUs (Intel Xeon).", "Together these used 34 vCPU-hours."]}}